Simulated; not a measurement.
{"formula": "SrHg2F8", "space_group": "I422", "property": "lattice thermal conductivity", "of": {"temperature_K": 600}, "method": {"name": "the phonons' Boltzmann equation with three-phonon, four-phonon and isotope scattering but none by spins, and wave-like tunnelling between branches, on forces from r²SCAN", "program": "The DFT code, phono3py 4.13 and FourPhonon 1.3, with our own scripts for the force constants", "known_error": "In our tests near 300 K, some in PBEsol, crystals that were too anharmonic for this method or had imaginary modes came out at 0.3 to 4 times the measured value."}, "notes": ["The crystal is taken as perfectly ordered, and any mixing of its elements on one kind of site, as in a solid solution, would usually lower the conductivity, and greatly if their masses differ widely.", "The forces are those of the antiferromagnetic state that was calculated, at 0 K. Heat that the spins carry is left out, and so is their scattering of phonons. That scattering would lower the lattice's part, above all where the spins are disordered. In our test at 300 K, MnF₂, MnO and MnTe, and NiO and Fe₂O₃ with a U, came out at 0.7 to 1.4 times their measured conductivities, but Cr₂O₃ at 3.4 times.", "Wavevectors q are in the reciprocal axes of the conventional cell.", "The values leave out spin–orbit coupling.", "The remaining notes are on the crystal's structure and ground state.", "r²SCAN can choose the wrong magnetic order, or give one to a crystal that really has none."], "caution": "Some of these results are doubtful; see the notes after them.", "structure": {"cell": {"a": 5.618, "c": 11.589}, "sites": [["Sr", "2a", 0, 0, 0], ["Hg", "4d", 0, 0.5, 0.25], ["F", "16k", 0.1856, 0.2992, 0.8678]], "relaxed_in": "r²SCAN", "starting_structure": "a calculated one from the Alexandria database"}, "values": {"conductivity_W_per_m_K": null}, "ground_state": {"method": "r²SCAN", "program": "dft", "energy_above_hull_meV_per_atom": 16, "magnetic_order": "antiferromagnetic"}, "notes_on_the_results": {"notes": ["Those differ slightly, which adds to the error of any difference between the runs, and can by itself fail a check.", "The conductivity isn't settled, since in displacements as large as thermal motion's at 600 K the cubic forces are 32.8% of the harmonic ones, and we trust force constants of the lattice at rest only up to 30%. The fitted force constants give no imaginary phonon.", "Its phonons' widths are on average 33.9% of their frequencies, counting none as over 100%, where we trust this perturbation theory only up to 8%. Without four-phonon scattering, whose calculated rates are unsure once they are so high, the mean width would be 14.8%. The solution itself came to 0.44 W/(m K), as a mean over directions. That and the figures below may be far off, and count as no values. In our tests, crystals that were too anharmonic mostly came out at 0.4 to 0.9 times their measured conductivities, but CuI at 4 times. The force constants were fitted to the forces in 62 randomly displaced supercells, with Born charges found by perturbation theory with PBEsol, on the crystal as relaxed in that.", "By direction, the solution came to 0.39 W/(m K) in the plane of a and b, and 0.52 along c.", "The heat capacity is 2.41 MJ/(m³ K). In displacements as large as classical thermal motion's, the cubic forces are 33% of the harmonic ones. The strongest bonds set that figure, which says little of a loosely held atom. Over all the modes, most of which carry little heat, the phonons' widths are on average 33.9% of their frequencies, and would be 14.8% without four-phonon scattering. Four-phonon collisions make 56% of the scattering of those that carry the heat.", "Half of the heat is carried by phonons below 36 cm⁻¹, and nine tenths below 219, in a spectrum that reaches 506 and whose widest gap runs from 261 to 339. Half is carried by free paths of over 0.45 nm, in modes that hold 2.0% of the heat capacity. Half is carried by phonons that are faster than 1.3 km/s, and half by those that live longer than 0.39 ps. These medians follow whichever modes still carry the heat, so more scattering can raise them.", "By frequency, in steps of 50 cm⁻¹ from zero, the shares of the heat are 66, 8, 7, 7, 5, 1 and 1%, with 5% above 350. By branch, counted from the lowest at each wavevector, the first 6 carry 19, 25, 16, 10, 2 and 1%, and the other 27 together 28%.", "These are the 8 modes with the largest shares of the heat on this mesh of 810 wavevectors, each with its number of equivalent wavevectors, its frequency, speed and lifetime, and their joint share: branch 2 at q = (1/9, 0, 0), ×4, 12 cm⁻¹, 1.8 km/s, 4.4 ps, 4.0%; branch 3 at q = (0, 0, 1/5), ×2, 19 cm⁻¹, 3.2 km/s, 2.9 ps, 3.5%; branch 2 at q = (1/9, 0, 1/5), ×8, 15 cm⁻¹, 1.6 km/s, 2.5 ps, 3.1%; branch 1 at q = (1/9, 0, 0), ×4, 10 cm⁻¹, 1.5 km/s, 3.5 ps, 2.3%; branch 2 at q = (1/9, 1/9, 1/5), ×8, 18 cm⁻¹, 1.6 km/s, 2.2 ps, 2.2%; branch 1 at q = (0, 0, 1/5), ×2, 8 cm⁻¹, 1.8 km/s, 6.1 ps, 2.2%; branch 3 at q = (1/9, 0, 1/5), ×8, 24 cm⁻¹, 2.6 km/s, 0.53 ps, 1.6%; branch 1 at q = (1/9, 0, 1/5), ×8, 13 cm⁻¹, 1.4 km/s, 1.6 ps, 1.5%. The modes nearest Γ also stand for the longer waves that the mesh misses, so their shares, and those of the lowest frequencies, depend on the mesh. The four-phonon rates are sampled at random, so the lifetime and share of a mode that is scattered mostly that way can be far off.", "It would be 32% higher without four-phonon scattering, the same with one isotope of each element, and the same by relaxation times, which treat every collision as resisting the flow. Tunnelling between modes gives 82% of it, or 0.36 W/(m K), which is left out of the shares of the heat above. In grains of 100 nm, whose walls scatter every phonon, it is 0.43 W/(m K), or 98% as much. That includes 0.36 W/(m K) of tunnelling, which was calculated again with the walls' scattering added to the modes' widths. Of the heat in those grains, tunnelling aside, half is carried below 37 cm⁻¹ and nine tenths below 222, and the lowest three branches carry 59%. With tunnelling, the conductivity within such a grain is 0.39 W/(m K) along a, 0.39 along b and 0.52 along c. Tunnelling isn't calculated again for the mean values without four-phonon scattering and with one isotope of each element, but is held at 0.36 W/(m K).", "By the fitted force constants, the lowest optical mode at Γ is 27 cm⁻¹, moving the atoms mostly along c, with 61% of its kinetic energy on Hg and 39% on F; and the lowest mode of the waves that double the cell, at the zone-boundary point q = (0, 0, 1), is 24 cm⁻¹, moving the atoms mostly perpendicular to c, with 60% of its kinetic energy on F and 30% on Hg. Under 40 cm⁻¹ the fit can be off by tens of cm⁻¹, and can hide a weak instability. A mode can be low because its atoms are heavy, so these shares needn't show which atom is held most loosely.", "At 600 K its phonons are strongly damped. Heat then also shifts their frequencies, which is left out, and can change the value by a third or more.", "A separate calculation of its harmonic spectrum, by frozen waves, found no imaginary mode at its own wavevectors.", "The remaining notes are on the crystal's structure and ground state.", "At its size, the gap in r²SCAN is typically 20 to 40% too narrow, by our tests, and can be under half the real one."]}, "run_times": {"this_property": ["Drawing of randomly displaced supercells: 3 s on 4 vCPUs (AMD EPYC).", "r²SCAN single point, 65 runs (spin-polarised): from 19 s (66 atoms, 6 k-points) to 4.5 min (110 atoms, 6 k-points) on 16 vCPUs (Intel Xeon), summing to 89 min.", "r²SCAN single point (110 atoms, 6 k-points, spin-polarised): 6.8 min on 16 vCPUs (Intel Xeon).", "PBEsol single point, 3 runs (22 atoms, spin-polarised): from 21 s (32 k-points) to 47 s (100 k-points) on 4 vCPUs (Intel Xeon), summing to 1.9 min.", "PBEsol relaxation (22 atoms, 75 k-points, spin-polarised, 6 steps): 21 s on 16 vCPUs (Intel Xeon).", "PBEsol single point with band energies, 2 runs (22 atoms, 100 k-points, spin-polarised): 39 s (bands at 59 k-points) and 48 s (bands at 36 k-points) on 16 vCPUs (Intel Xeon).", "PBEsol DFPT permittivity and Born charges with their ground state (22 atoms, 100 k-points, further k-points of its own for the field's response, spin-polarised): 44 s on 16 vCPUs (Intel Xeon).", "phono3py and FourPhonon, phonon Boltzmann transport with three-phonon scattering and randomly sampled four-phonon processes, after a fit of force constants to given forces (11 atoms, 810 three-phonon q-points): 2.7 min on 16 vCPUs (AMD EPYC).", "Together these used 27 vCPU-hours."]}}